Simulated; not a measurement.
{"formula": "Ta2SnB", "space_group": "P6_3/mmc", "property": "relaxed structure and formation energy", "method": {"name": "r²SCAN", "program": "dft", "known_error": "On alloys and other crystals with few anions or none in our tests, it missed measured formation enthalpies by 0.05 eV per atom and volumes by 1.5% on average. Its competing phases and elements may have used any of our builds. Put on one zero, their energies agreed within 0.13 meV per atom in nine of ten, but about one magnetic run in fifty ended in another state."}, "notes": ["A learned potential took the relaxation's first steps, and DFT finished it. No distortion of lower symmetry was looked for, except any that an order of spins or orbitals brings, so the crystal may be unstable against one.", "The values with spin–orbit coupling rest on a further run, with no atom moved. All the others leave it out.", "The hull is built from a list of measured and predicted phases of these elements, in the same method. Most of those were relaxed by a learned potential and then loosely by DFT, which in a few left the potential's cell as it was.", "In our tests the cohesive energies of 22 transition metals missed by 0.4 eV per atom on average, and a compound carries its elements' errors in proportion.", "The states at the Fermi level are averaged over about 0.1 eV.", "Our list of phases has no other structure of this formula, so none was compared.", "r²SCAN puts grey tin, the reference for Sn, about 0.1 eV per atom too far below white tin, the metal (against the real difference in Mehl et al., arXiv:2010.07168). So a metal's formation energy can be about 0.1 eV too high for each Sn atom, as our fit to measured intermetallics also finds, with a wide scatter. That changes its energy above the hull only where elemental Sn is a competing phase."], "values": {"formation_energy_eV_per_atom": -0.419, "energy_above_hull_meV_per_atom": 58, "cohesive_energy_eV_per_atom": 6.76, "band_gap_eV": 0.0, "states_at_fermi_level_per_eV_per_atom": 0.48, "unenhanced_sommerfeld_coefficient_mJ_per_K2_per_mol_of_atoms": 1.12, "density_g_per_cm3": 12.63, "volume_Å3_per_atom": 16.15, "magnetic_order": "none", "formation_energy_with_spin_orbit_eV_per_atom": -0.426, "band_gap_with_spin_orbit_eV": 0.0, "states_at_fermi_level_with_spin_orbit_per_eV_per_atom": 0.55, "dimensions_of_bonding": 3, "is_polar": false, "nearest_neighbours_Å": {"Ta–B": 2.24, "Ta–Sn": 2.96}, "neighbours": {"Ta": "3 B at 2.24 Å, 3 Sn at 2.96 Å and 9 Ta (3 at 3.07 and 6 at 3.27 Å)", "Sn": "6 Ta at 2.96 Å and 6 Sn at 3.27 Å [anticuboctahedron]", "B": "6 Ta at 2.24 Å [BTa₆ octahedron, angles 87 to 93°]"}, "lowest_mixture_of_other_formulas": [{"formula": "Ta3B2", "space_group": "P4/mbm", "share_of_atoms": 0.625, "formation_energy_eV_per_atom": -0.741, "structure_is_from": "the Materials Project"}, {"formula": "Sn", "share_of_atoms": 0.221}, {"formula": "Ta13Sn3", "space_group": "Pmmm", "share_of_atoms": 0.154, "formation_energy_eV_per_atom": -0.091, "structure_is_from": "our own calculations"}], "energy_above_that_mixture_meV_per_atom": 58}, "structure": {"cell": {"a": 3.267, "c": 13.971}, "sites": [["Ta", "4f", "1/3", "2/3", 0.5869], ["Sn", "2c", "1/3", "2/3", 0.25], ["B", "2a", 0, 0, 0]], "relaxed_in": "r²SCAN", "before_relaxation": {"source": "a calculated one from the Open Quantum Materials Database", "space_group": "P6_3/mmc", "cell": {"a": 3.276, "c": 14.084}, "sites": [["Ta", "4f", "1/3", "2/3", 0.587], ["Sn", "2c", "1/3", "2/3", 0.25], ["B", "2a", 0, 0, 0]]}}, "notes_on_the_results": {"notes": ["The formation energy is relative to bcc Ta, grey Sn and α-rhombohedral B.", "No lower state came from starting with parallel or opposed spins."]}, "run_times": {"relaxation_and_ground_state": ["The learned potential PET-MAD, first guess at the structure, which DFT may not use (8 atoms): 15 s on 4 vCPUs (AMD EPYC).", "r²SCAN single point, 10 runs (8 atoms): from 6 s (324 k-points, light settings) to 15 s (363 k-points, spin-polarised, light settings) on 4 vCPUs (AMD EPYC), summing to 1.8 min.", "r²SCAN single point, 2 runs (16 atoms, 162 k-points, spin-polarised, light settings): 7 to 9 s each on 16 vCPUs (AMD EPYC).", "r²SCAN relaxation (8 atoms, 363 k-points, 5 steps): 13 s on 4 vCPUs (AMD EPYC).", "r²SCAN relaxation (8 atoms, 900 k-points, 5 steps): 11 s on 16 vCPUs (AMD EPYC).", "r²SCAN single point with band energies (8 atoms, 432 k-points, bands at 150 k-points): 14 s on 4 vCPUs (AMD EPYC).", "r²SCAN single point with density of states (8 atoms, 243 k-points, 1,944-point k-mesh for the density of states): 11 s on 4 vCPUs (AMD EPYC).", "r²SCAN+SOC single point with density of states (8 atoms, 243 k-points, 1,944-point k-mesh for the density of states): 14 s on 16 vCPUs (AMD EPYC).", "Together these used 21 vCPU-minutes."]}}